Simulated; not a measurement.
{"formula": "Pr2CuO4", "space_group": "I4/mmm", "property": "magnetic ground state among collinear orders", "method": {"name": "r²SCAN+U (U = 3 eV on Cu)", "program": "our DFT code", "known_error": "It can choose the wrong order, or give one to a crystal that really has none, and on three antiferromagnets of divalent Cu in our tests, r²SCAN with a U made the strongest coupling 1.3 to 1.9 times the measured one. Its competing phases and elements may have used one too. Put on one zero, their energies agreed within 0.13 meV per atom in nine of ten, but about one magnetic run in fifty ended in another state."}, "notes": ["The moments are spins alone, and a site's is that within a sphere whose radius is about 0.4 of its atom's shortest bond.", "Pr is calculated as trivalent, with its 4f electrons held in the core, so their moment and levels are left out. Its PAW file is pslibrary's, regenerated with an added f projector that was set by agreement with VASP.", "Pr's filled 4f level can really lie above the anions' bands, and narrow the gap greatly.", "In our tests on ten oxides and oxychlorides of divalent Cu, the gap in r²SCAN with a U missed measured ones by 0.4 eV on average, and was from 1.0 too narrow to 0.4 too wide."], "caution": "Some of these results are doubtful; see the notes after them.", "values": {"magnetic_order_without_4f_moments": "antiferromagnetic", "kind_of_order_is_decided_in_this_method": true, "net_moment_without_4f_moments_μB_per_formula_unit": 0.0, "site_moments_without_4f_moments_μB": {"Cu": [0.56, -0.56]}, "list_of_orders": [{"order": "the ground state's order (spins opposed in all of the Cu–Cu pairs at 3.98 Å and half at 6.81 Å)", "energy_meV_per_magnetic_atom": -150}, {"order": "spins opposed in half of the Cu–Cu pairs at 3.98 Å and half at 6.81 Å", "energy_meV_per_magnetic_atom": -56}, {"order": "spins opposed in none of the Cu–Cu pairs at 3.98 Å and all at 6.81 Å", "energy_meV_per_magnetic_atom": 0.0}, {"order": "parallel spins (0.4 μB on Cu)", "energy_meV_per_magnetic_atom": 0}]}, "structure": {"cell": {"a": 3.984, "c": 12.405}, "sites": [["Pr", "4e", 0, 0, 0.3514], ["Cu", "2a", 0, 0, 0], ["O", "4c", 0, 0.5, 0], ["O", "4d", 0, 0.5, 0.25]], "relaxed_in": "r²SCAN+U (U = 3 eV on Cu)", "starting_structure": "a measured one from the Crystallography Open Database"}, "measured": ["The measured magnetic order of its Cu atoms is antiferromagnetic, down to 1.5 K, by neutron scattering, on a polycrystal and a single crystal (Allenspach et al., The European Physical Journal B, 1989).", "The measured ordered moment of its Cu atoms is 0.4 μB, at a low temperature, by neutron scattering (quoted by Tranquada, arXiv:cond-mat/0512115, 2005).", "The measured ordered moment of its Pr atoms is 0.08 μB, an induced moment, at a low temperature, by neutron diffraction, on a single crystal (Sumarlin et al., Physical Review B, 1995). The calculation holds the 4f electrons of Pr in the core, and so leaves out their moments.", "A real order can be non-collinear, or repeat over a longer distance than any of the few arrangements that are calculated.", "An ordered moment that is measured by neutrons includes the orbital part, and in an antiferromagnet is lowered by zero-point fluctuations of the spins, while a calculated one is the spin within a sphere."], "ground_state": {"method": "r²SCAN+U", "program": "our DFT code", "energy_above_hull_meV_per_atom": 0}, "notes_on_the_results": {"notes": ["By their coarse meshes of k-points, the list's energies can be several meV off.", "Learned potentials relaxed some other structures of this formula and put them higher, and DFT didn't calculate them, so one may still be lower.", "Spins are opposed in all of the Cu–Cu pairs at 3.98 Å and in none at 5.63 Å. The spins form alternating (110) layers, 2.8 Å apart. The pairs that O bridges at over 140° are Cu–O–Cu at 3.98 Å (180°), all opposed.", "This is the lowest state found from five collinear starts. The list's distances and energies, per Cu, are from rougher runs with fewer k-points, on the structure relaxed from parallel spins. With the full k-points, and relaxed only where that promised a gain, this state lies 156 meV per Cu below parallel spins. Relaxing this order promised next to no gain, so its structure is the one to which the parallel start relaxed. The list leaves out the state without moments, which lies at +12.2. In the list, the states at 0.0 and 0 are metals.", "The electrons with a U may settle in several states, and this is the lowest that a search found in this cell."]}}